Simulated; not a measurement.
{"formula": "Ag2GeSe2S", "space_group": "Cmc2_1", "property": "vacancy", "of": {"defect": "S vacancy", "charge": 0}, "method": {"name": "r²SCAN+rVV10 supercell, relaxed in a fixed cell", "program": "dft", "known_error": "In 25 pure metals the vacancy's energy was 0.3 eV from the measured one on average and up to 1.1 eV off, and five vacancies other than O's in compounds with a gap were 0.2 to 1.1 eV too low; no alloy or metallic compound was checked, and of magnetic compounds only two oxides, whose O vacancies were 0.3 and 0.9 eV too high."}, "notes": ["Only the neutral defect was calculated, though in a crystal with a gap a charged one may cost less.", "The remaining notes are on the crystal's structure and ground state.", "r²SCAN+rVV10 puts Cu's and Ag's filled d levels too high, so such a compound's gap is typically 0.6 to 1.1 eV too narrow, and can close."], "structure": {"cell": {"a": 12.096, "b": 7.22, "c": 6.564}, "sites": [["Ag", "8b", 0.1376, 0.1498, 0], ["Ge", "4a", 0, 0.3439, 0.475], ["Se", "8b", 0.1633, 0.1955, 0.3924], ["S", "4a", 0, 0.3657, 0.8344]], "relaxed_in": "r²SCAN+rVV10", "starting_structure": "a calculated one from the Alexandria database"}, "values": {"formation_energy_with_its_atom_put_in_its_element_eV": null, "element_as": null, "change_of_net_moment_muB": null}, "ground_state": {"method": "r²SCAN+rVV10", "program": "dft", "energy_above_hull_meV_per_atom": 31, "magnetic_order": "none"}, "notes_on_the_results": {"notes": ["Its energy isn't settled. Of the 46 atoms over 5.2 Å away, it moves 2 by more than the 0.5 Å that is allowed. The largest such move is Ag's 0.97 Å, so the supercell may be too small for it, or the crystal unstable. In a supercell of 72 atoms that repeats every 12.1 Å, the calculation gave 1.81 eV for the vacancy, against orthorhombic S₈ (space group Fddd). A lone vacancy's energy in this crystal may be very different, so nothing here counts as a value. A learned potential (PET-OMat) gave DFT its first guess."]}, "run_times": {"this_property": ["The learned potential PET-OMat, relaxations of a supercell with a vacancy (71 atoms, 1 defect position): 61 s on 16 vCPUs (AMD EPYC).", "r²SCAN+rVV10 relaxation in a fixed cell, 4 runs (8 k-points): from 95 s (71 atoms, 8 steps) to 4.3 min (71 atoms, 10 steps) on 16 vCPUs (AMD EPYC), summing to 11 min.", "r²SCAN+rVV10 single point, 9 runs: from 44 s (71 atoms, 8 k-points) to 3.3 min (71 atoms, 8 k-points, spin-polarised) on 16 vCPUs (AMD EPYC), summing to 20 min.", "r²SCAN+rVV10 single point, 2 runs (12 atoms): 14 s (48 k-points) and 31 s (162 k-points) on 4 vCPUs (AMD EPYC).", "Together these used 8.5 vCPU-hours.", "Its runs, timed or not, include those on the perfect crystal, but not any shared ones behind its element's energy."]}}